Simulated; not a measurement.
{"formula": "CuRhSnS4", "space_group": "Imma", "property": "effective masses", "method": {"name": "r²SCAN without spin–orbit coupling or phonons, as the bare bands' conductivity masses, averaged over each edge's carriers at 300 K", "program": "The DFT code and BoltzTraP2 26.3.1", "known_error": "We have no test on the edges of a gap that may lie between d levels, whose masses depend strongly on the functional."}, "notes": ["A carrier's mass is the harmonic mean over directions.", "The distance to the next band is the least at one k-point, among the states within 0.1 eV of the edge.", "Coordinates of k are in the reciprocal axes of the conventional cell.", "The remaining notes are on the crystal's structure and ground state.", "r²SCAN puts Cu's and Ag's filled d levels too high, so such a compound's gap is typically 0.6 to 1.1 eV too narrow, and can close."], "caution": "Some of these results are doubtful; see the notes after them.", "structure": {"cell": {"a": 7.175, "b": 7.209, "c": 10.108}, "sites": [["Cu", "4e", 0, 0.25, 0.6304], ["Rh", "4c", 0.25, 0.25, 0.25], ["Sn", "4a", 0, 0, 0], ["S", "8h", 0, 0.0265, 0.2498], ["S", "8i", 0.2487, 0.25, 0.4864]], "relaxed_in": "r²SCAN", "starting_structure": "a calculated one from the Alexandria database"}, "values": {"electron_mass_mₑ": 0.49, "electron_masses_by_direction_mₑ": {"along b": 0.45, "along a": 0.5, "along c": 0.53}, "electron_density_of_states_mass_mₑ": 1.2, "effective_density_of_conduction_states_at_300_K_per_cm3": 3.4e+19, "conduction_bottom_at": "near k = (0.42, 0.52, 0)", "distance_to_the_next_conduction_band_eV": 0.0, "hole_mass_mₑ": 0.97, "hole_masses_by_direction_mₑ": {"along a": 0.49, "along c": 1.6, "along b": 2.4}, "hole_density_of_states_mass_mₑ": 1.7, "effective_density_of_valence_states_at_300_K_per_cm3": 5.7e+19, "valence_top_at": "near k = (0, 0, 0.29)", "distance_to_the_next_valence_band_eV": 0.08}, "ground_state": {"method": "r²SCAN", "program": "dft", "energy_above_hull_meV_per_atom": 0, "magnetic_order": "none"}, "notes_on_the_results": {"notes": ["HSE06 puts the conduction bottom at Γ, so the electrons' masses may differ from these.", "The gap of these bands, 0.85 eV, is well under HSE06's with spin–orbit coupling, 1.56, but HSE06 can overstate the gaps of such compounds, so either may be the nearer."]}, "run_times": {"this_property": ["r²SCAN single point with band energies, 2 runs (14 atoms, 108 k-points): 14 s (bands at 2 k-points) and 22 s (bands at 38 k-points) on 4 vCPUs (AMD EPYC).", "r²SCAN single point with band energies, 5 runs (14 atoms, 108 k-points): from 18 s (bands at 254 k-points) to 30 s (bands at 320 k-points) on 16 vCPUs (AMD EPYC), summing to 1.9 min.", "BoltzTraP2, band interpolation and Boltzmann transport (14 atoms, 7 bands, 740 irreducible k-points): 29 s on 4 vCPUs (AMD EPYC).", "Together these used 35 vCPU-minutes."]}}